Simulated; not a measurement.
{"formula": "MgAl2GeN4", "space_group": "I-42m", "property": "Pockels effect", "method": {"name": "r²SCAN perturbation theory for χ⁽²⁾, the Raman tensors, the Born charges and the vibrations at Γ, in a clamped cell at 0 K and at low optical frequency", "program": "The DFT code for χ⁽²⁾, the Raman tensors and the refractive indices for the vibrations, the Born charges and the clamped permittivity for the crystal's structure, with our own scripts for combining those by Veithen, Gonze and Ghosez's formula", "known_error": "In our tests on ten bulk crystals with gaps over 1.5 eV in r²SCAN, a main entry was typically 16% from the measured one and 0.6 to 1.3 times it, but three or four times off against films of AlN and GaN, and other entries were rougher."}, "notes": ["r is in Voigt's notation, with x, y and z along a, b and c. Symmetry gives the entries that aren't listed, and all change sign in the inverted crystal.", "Each largest value is over all polarisations of the light and directions of the field. The field's sense, which isn't given, is the one that makes r positive, and its parts' signs follow that.", "A field E changes the refractive index n by −n³rE/2.", "A direction in square brackets is a lattice vector's.", "The remaining notes are on the crystal's structure and ground state.", "The gap in r²SCAN is typically 20 to 30% too narrow, by our tests."], "values": {"largest_r_pm_per_V": 0.48, "largest_n3r_pm_per_V": 4.5, "largest_n3r_over_the_permittivity_along_the_field_pm_per_V": 0.53, "of_the_largest_r": {"light_polarised": "along [110]", "field": "along c", "electrons_part_pm_per_V": -0.37, "ions_part_pm_per_V": 0.85, "clamped_permittivity_along_the_field": 8.7, "vibrations_that_give_most": [{"frequency_cm-1": 598, "part_pm_per_V": 0.46, "kinetic_energy": "62% on N and 35% on Al"}, {"frequency_cm-1": 723, "part_pm_per_V": 0.26, "kinetic_energy": "91% on N"}, {"frequency_cm-1": 488, "part_pm_per_V": 0.13, "kinetic_energy": "34% on Al, 30% on Mg, 24% on Ge and 12% on N"}]}, "of_the_largest_n3r": {"light_polarised": "at θ = 73° from z and φ = 45° from x", "field": "at θ = 23° from z and φ = 45° from x", "refractive_index": 2.111, "r_pm_per_V": 0.48, "electrons_part_pm_per_V": -0.39, "ions_part_pm_per_V": 0.87, "vibrations_that_give_most": [{"frequency_cm-1": 598, "part_pm_per_V": 0.39, "kinetic_energy": "62% on N and 35% on Al"}, {"frequency_cm-1": 723, "part_pm_per_V": 0.22, "kinetic_energy": "91% on N"}]}, "of_the_largest_n3r_over_the_permittivity": {"light_polarised": "at θ = 64° from z and φ = 45° from x", "field": "at θ = 39° from z and φ = 45° from x", "refractive_index": 2.116, "r_pm_per_V": 0.47, "electrons_part_pm_per_V": -0.41, "ions_part_pm_per_V": 0.88, "clamped_permittivity_along_the_field": 8.44, "vibrations_that_give_most": [{"frequency_cm-1": 598, "part_pm_per_V": 0.29, "kinetic_energy": "62% on N and 35% on Al"}, {"frequency_cm-1": 647, "part_pm_per_V": 0.28, "kinetic_energy": "70% on N and 27% on Al"}]}, "r_pm_per_V": {"r63": -0.48, "r41": -0.34}, "electrons_parts_pm_per_V": {"r63": 0.37, "r41": 0.35}, "ions_parts_pm_per_V": {"r63": -0.85, "r41": -0.7}, "refractive_indices_for_light_polarised": {"across c": 2.108, "along c": 2.155}}, "structure": {"cell": {"a": 4.501, "c": 8.716}, "sites": [["Mg", "2a", 0, 0, 0], ["Al", "4d", 0, 0.5, 0.25], ["Ge", "2b", 0, 0, 0.5], ["N", "8i", 0.2318, 0.2318, 0.3687]], "relaxed_in": "r²SCAN", "starting_structure": "a calculated one from the Alexandria database"}, "ground_state": {"method": "r²SCAN", "program": "dft", "energy_above_hull_meV_per_atom": 38, "magnetic_order": "none"}, "notes_on_the_results": {"notes": ["The electrons' response keeps r²SCAN's own gap, which is about 4.0 eV on its k-mesh, though a mesh can miss the band edges. The cell is clamped, as above its acoustic resonances, so the part that a piezoelectric strain adds is left out.", "The structure was relaxed with older ones. The vibrations and the Born charges have the older ones too."]}, "run_times": {"this_property": ["r²SCAN DFPT Γ-point phonons, permittivity and Born charges with their ground state (8 atoms, 5×5×5 k-mesh, further k-points of its own for the field's response): 22 s on 4 vCPUs (AMD EPYC).", "r²SCAN DFPT Raman tensors and χ⁽²⁾ with their ground state (8 atoms, 4×4×4 k-mesh, further k-points of its own for the field's response): 47 s on 16 vCPUs (Intel Xeon).", "Together these used 14 vCPU-minutes."]}}